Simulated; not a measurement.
{"material": "amorphous SiO₂/largely crystalline HfO₂ with an oxide layer of 75% Zr and 25% Ca", "family": "dipole layers between amorphous silica and largely crystalline hafnia", "design": {"dopant": "Zr", "codopant": "Ca", "share": 25}, "added_cations_1e14_per_cm2": {"Ca": 1.81, "Zr": 5.44}, "method": "Learned potentials made this structure. NEP89 quenched the two films, and PET-MAD relaxed them, and then, with every mass set to 25 u, melted the middle of the stack at 5000 K, held it at 3200 K for 4.5 ps, cooled it to 1400 K in 9 ps and then to 100 K, and relaxed it. r²SCAN at 500 eV (PAW, Γ point, dipole correction) then relaxed it for up to 12 steps, towards 0.12 eV/Å. Atoms tagged 0 stayed where the potentials put them, and those tagged 2 moved as one body. The undoped stacks' and crystalline oxides' values were calculated beforehand in the DFT code, with the same PAW files. A threshold shift is the vacuum step of a blank, which is the same stack with a layer of HfO₂, less this stack's.", "check_against_measurements": "This method missed its check: for six elements, differences between mean shifts were 0.32 V off, where 0.25 was allowed and predicting no change gives 0.44. That supports a large change's direction, and not its size. The other quantities are unchecked. No measured shift was compared for Ca. No measured shift was compared for Zr.", "limits": "There is no silicon channel, gate metal or fixed charge, and the layer was put at the interface by hand. The potentials have no explicit long-range electrostatics. PET-MAD's energies favour large dipoles more than r²SCAN's do, so it probably exaggerates differences between layers. The slab's free faces can set its gap. The melt's height is fixed by an assumed volume for each oxide, which the added thickness mostly repeats.", "note": "This is one small glass. Its step scatters from glass to glass by 0.6 to 1.2 V, depending on the layer, so only the mean of many is a prediction. A state's shares are as the DFT code divides it among the atoms, and another division would give other shares.", "zero_of_the_shifts": "The blank only adds HfO₂ to HfO₂, which should shift nothing, yet its vacuum step lies 0.26 ± 0.05 V from that of the stack with no layer, for an unknown cause. So the zero of these shifts is unsure by about that much, and those from the blank were mostly more negative than the measured ones.", "threshold_shift_of_all_cells_V": {"mean": -0.308, "standard_error": 0.065, "cells": 126, "mean_from_the_stack_with_no_layer": -0.053}, "r2SCAN": {"vacuum_step_hafnia_less_silica_eV": -1.877, "slab_gap_eV": 4.053, "highest_filled_state_shares": {"O": 0.95, "Si": 0.02, "Hf": 0.02, "Zr": 0.01, "Ca": 0.0}, "lowest_empty_state_shares": {"O": 0.43, "Si": 0.01, "Hf": 0.18, "Zr": 0.37, "Ca": 0.01}, "threshold_shift_V": -0.123, "largest_force_left_eV_per_angstrom": 0.933, "dopants": {"Ca": {"effective_coordination_number": 6.59, "oxygen_bond_angstrom": 2.399, "share_of_its_oxygens_on_Si": 0.07, "share_of_its_oxygens_on_Hf": 0.86}, "Zr": {"effective_coordination_number": 5.34, "oxygen_bond_angstrom": 2.076, "share_of_its_oxygens_on_Si": 0.24, "share_of_its_oxygens_on_Hf": 0.6}}, "Si_O_Si_bridges": 46, "oxygens_on_one_Si": 5, "O_O_bonds": 0}, "HSE06_on_that_structure": {"vacuum_step_hafnia_less_silica_eV": -1.965, "slab_gap_eV": 5.185}, "structure_from_the_learned_potentials": {"cell_angstrom": [10.5, 10.5, 29.0], "elements": "O O O O Si O O Si O O O Si O O Si O O Si O O O O O O O O O O Si O Si O Si O O Si O Si O O O O Si O Si O O Si O O Si Si Si O O Si O O O O O Si Si O Si Si O Si Si Si O O O O O O O O O O O Hf Hf O Hf Hf O O O O O O O O O O O O O Hf O Hf O Hf O O O Hf O O O O Hf O O O O O Hf O Hf O Hf Hf Hf Hf Hf Hf Hf Hf O O O Hf Hf O O Hf O O O Hf O Hf O O Zr O Zr O O Ca O O O O O O O O Zr Zr Zr Zr Ca O", "tags": "1011110101001111001100110100100110001000100101010101011100000001010010011121111122212121112221212222221212111222111122121121111121221222222211121111111111111111111111", "positions_angstrom": [[1.132, 1.722, 10.155], [8.316, 8.392, 5.501], [4.866, 3.834, 11.852], [1.19, 0.52, 12.662], [1.288, 1.859, 11.772], [8.576, 4.658, 12.218], [6.318, 6.711, 5.323], [4.336, 2.329, 11.615], [1.421, 1.264, 5.576], [6.491, 0.553, 10.131], [6.534, 1.057, 6.002], [5.37, 5.598, 6.014], [4.124, 9.669, 10.272], [4.289, 5.167, 9.692], [8.436, 8.898, 11.656], [0.064, 2.852, 12.206], [9.181, 1.003, 5.643], [1.27, 0.757, 8.874], [7.445, 10.026, 12.295], [8.053, 2.066, 11.719], [0.269, 9.429, 5.777], [5.67, 9.144, 5.809], [8.073, 7.401, 12.185], [3.184, 7.494, 9.082], [2.613, 5.385, 7.618], [6.518, 5.695, 10.954], [7.86, 4.992, 8.179], [8.038, 2.604, 7.359], [4.961, 5.314, 11.163], [3.978, 0.631, 5.777], [2.709, 4.539, 6.233], [9.048, 6.153, 10.135], [2.769, 8.734, 10.115], [3.137, 3.019, 6.53], [5.168, 0.045, 8.075], [8.206, 8.943, 8.402], [1.568, 9.732, 9.522], [0.126, 0.5, 6.16], [1.202, 4.577, 5.641], [2.591, 0.856, 7.947], [2.777, 2.439, 12.179], [9.595, 8.329, 7.823], [6.825, 8.054, 6.084], [4.19, 6.312, 12.128], [2.78, 1.459, 6.446], [4.233, 1.789, 10.079], [8.992, 4.563, 5.839], [8.032, 5.983, 11.412], [10.44, 6.802, 5.849], [4.963, 5.853, 17.951], [10.389, 5.257, 6.322], [0.416, 9.791, 13.389], [3.793, 6.082, 8.458], [9.89, 9.236, 12.275], [9.374, 3.603, 9.946], [6.896, 0.913, 11.654], [3.939, 5.173, 5.346], [8.042, 10.459, 7.836], [7.034, 8.044, 7.713], [0.086, 0.824, 7.772], [4.993, 6.322, 7.415], [9.786, 8.22, 6.208], [7.77, 4.099, 6.829], [8.32, 8.94, 10.026], [9.235, 4.966, 9.048], [4.957, 0.376, 9.615], [6.305, 4.276, 6.171], [5.329, 0.082, 6.452], [9.127, 3.278, 11.529], [7.97, 1.132, 6.724], [10.423, 5.112, 7.956], [2.407, 8.216, 11.598], [5.016, 5.412, 14.597], [1.87, 7.012, 19.897], [5.665, 7.094, 23.623], [9.855, 7.135, 19.915], [7.087, 3.528, 19.621], [2.234, 5.419, 17.823], [1.844, 3.668, 19.703], [2.033, 8.565, 17.958], [8.427, 1.842, 21.861], [1.707, 8.839, 23.25], [4.294, 0.09, 22.15], [10.009, 9.254, 17.763], [9.541, 3.592, 22.15], [6.207, 5.389, 19.56], [5.705, 5.337, 21.667], [9.877, 1.768, 17.94], [4.517, 0.033, 19.939], [7.08, 7.17, 19.655], [8.107, 7.088, 23.676], [2.855, 0.09, 23.674], [3.178, 5.34, 21.862], [1.758, 0.022, 19.677], [0.414, 7.092, 23.622], [4.194, 8.211, 14.774], [5.665, 3.59, 23.625], [0.457, 8.838, 21.664], [2.855, 3.59, 23.677], [1.706, 5.34, 23.249], [8.106, 0.089, 23.674], [6.959, 8.839, 23.251], [2.104, 1.872, 18.066], [1.707, 1.838, 23.25], [4.58, 8.789, 17.862], [0.455, 5.34, 21.663], [9.77, 0.061, 20.023], [0.624, 8.756, 19.57], [4.647, 1.594, 17.836], [3.178, 1.841, 21.861], [8.429, 8.839, 21.86], [8.426, 5.341, 21.86], [6.097, 5.301, 16.261], [6.164, 0.085, 15.557], [4.601, 3.827, 16.575], [2.152, 3.555, 15.99], [8.106, 3.591, 23.677], [5.705, 1.832, 21.668], [3.251, 3.515, 18.14], [0.455, 1.831, 21.666], [3.136, 0.041, 18.218], [7.312, 1.716, 17.784], [6.958, 1.838, 23.252], [5.996, 8.882, 19.542], [3.33, 7.065, 18.51], [0.639, 5.315, 19.594], [0.649, 1.93, 19.586], [8.619, 3.531, 17.544], [4.292, 3.591, 22.154], [5.964, 1.875, 19.527], [2.855, 7.089, 23.675], [5.706, 8.838, 21.667], [4.558, 7.195, 20.067], [9.544, 0.091, 22.148], [6.958, 5.34, 23.252], [3.178, 8.84, 21.86], [0.415, 3.592, 23.619], [4.293, 7.092, 22.151], [5.665, 0.091, 23.623], [0.414, 0.09, 23.622], [0.211, 7.071, 16.13], [8.508, 0.144, 18.403], [7.157, 3.528, 15.972], [9.543, 7.09, 22.148], [10.083, 5.107, 17.904], [2.265, 10.448, 16.352], [3.632, 4.058, 14.632], [4.519, 2.304, 14.532], [5.752, 1.97, 16.043], [1.384, 8.623, 14.022], [4.525, 3.561, 19.781], [0.788, 1.748, 15.988], [2.149, 5.696, 14.371], [10.328, 10.325, 14.843], [5.484, 1.389, 12.315], [6.846, 7.169, 15.973], [7.1, 0.154, 19.883], [7.22, 9.164, 17.826], [9.902, 3.676, 15.908], [7.489, 5.234, 17.848], [0.876, 8.972, 16.119], [5.663, 8.763, 16.028], [0.784, 5.137, 16.111], [3.025, 7.336, 13.387], [8.614, 7.213, 17.774], [9.85, 3.556, 20.024]]}, "structure_after_r2SCAN": {"cell_angstrom": [10.5, 10.5, 29.0], "elements": "O O O O Si O O Si O O O Si O O Si O O Si O O O O O O O O O O Si O Si O Si O O Si O Si O O O O Si O Si O O Si O O Si Si Si O O Si O O O O O Si Si O Si Si O Si Si Si O O O O O O O O O O O Hf Hf O Hf Hf O O O O O O O O O O O O O Hf O Hf O Hf O O O Hf O O O O Hf O O O O O Hf O Hf O Hf Hf Hf Hf Hf Hf Hf Hf O O O Hf Hf O O Hf O O O Hf O Hf O O Zr O Zr O O Ca O O O O O O O O Zr Zr Zr Zr Ca O", "tags": "1011110101001111001100110100100110001000100101010101011100000001010010011121111122212121112221212222221212111222111122121121111121221222222211121111111111111111111111", "positions_angstrom": [[1.126, 1.81, 10.073], [8.316, 8.392, 5.501], [4.888, 3.901, 11.88], [1.3, 0.571, 12.465], [1.31, 1.973, 11.666], [8.578, 4.638, 12.215], [6.318, 6.711, 5.323], [4.412, 2.315, 11.961], [1.421, 1.264, 5.576], [6.508, 0.513, 10.119], [6.534, 1.057, 6.002], [5.37, 5.598, 6.014], [4.13, 9.593, 10.224], [4.336, 5.094, 9.609], [8.45, 8.839, 11.566], [0.091, 2.903, 12.213], [9.181, 1.003, 5.643], [1.27, 0.757, 8.874], [7.524, 9.967, 12.273], [8.216, 1.976, 11.645], [0.269, 9.429, 5.777], [5.67, 9.144, 5.809], [8.157, 7.374, 12.231], [3.168, 7.492, 9.005], [2.613, 5.385, 7.618], [6.57, 5.693, 10.918], [7.86, 4.992, 8.179], [8.038, 2.604, 7.359], [5.003, 5.313, 11.066], [3.978, 0.631, 5.777], [2.709, 4.539, 6.233], [9.084, 6.15, 10.141], [2.751, 8.73, 10.001], [3.137, 3.019, 6.53], [5.168, 0.045, 8.075], [8.206, 8.943, 8.402], [1.554, 9.749, 9.481], [0.126, 0.5, 6.16], [1.202, 4.577, 5.641], [2.591, 0.856, 7.947], [2.679, 2.739, 12.113], [9.595, 8.329, 7.823], [6.825, 8.054, 6.084], [4.21, 6.455, 11.824], [2.78, 1.459, 6.446], [4.214, 1.667, 10.412], [8.992, 4.563, 5.839], [8.069, 5.975, 11.409], [10.44, 6.802, 5.849], [4.407, 5.858, 17.369], [10.389, 5.257, 6.322], [0.405, 9.811, 12.978], [3.793, 6.082, 8.458], [9.987, 9.278, 11.782], [9.39, 3.607, 9.934], [7.033, 0.866, 11.603], [3.939, 5.173, 5.346], [8.042, 10.459, 7.836], [7.034, 8.044, 7.713], [0.086, 0.824, 7.772], [4.993, 6.322, 7.415], [9.786, 8.22, 6.208], [7.77, 4.099, 6.829], [8.153, 8.829, 9.988], [9.235, 4.966, 9.048], [4.952, 0.364, 9.655], [6.305, 4.276, 6.171], [5.329, 0.082, 6.452], [9.158, 3.284, 11.51], [7.97, 1.132, 6.724], [10.423, 5.112, 7.956], [2.268, 8.183, 11.424], [4.216, 5.68, 14.263], [1.288, 7.042, 19.252], [5.038, 7.18, 23.029], [9.277, 7.213, 19.317], [6.442, 3.597, 19.396], [1.742, 5.505, 17.111], [1.272, 3.8, 19.052], [1.559, 8.677, 17.437], [7.801, 1.929, 21.267], [1.081, 8.926, 22.655], [3.667, 0.177, 21.556], [9.489, 9.332, 17.23], [8.914, 3.679, 21.556], [5.624, 5.387, 19.024], [5.079, 5.424, 21.073], [9.397, 1.842, 17.275], [3.94, 0.11, 19.382], [6.492, 7.206, 19.068], [7.48, 7.175, 23.082], [2.228, 0.177, 23.08], [2.552, 5.427, 21.268], [1.176, 0.124, 19.088], [-0.213, 7.179, 23.027], [3.904, 8.394, 14.396], [5.038, 3.676, 23.031], [-0.17, 8.925, 21.07], [2.228, 3.676, 23.083], [1.08, 5.426, 22.655], [7.479, 0.176, 23.08], [6.333, 8.926, 22.657], [1.623, 1.967, 17.515], [1.081, 1.925, 22.656], [4.124, 8.857, 17.303], [-0.171, 5.427, 21.069], [9.182, 0.183, 19.428], [0.087, 8.839, 18.998], [4.192, 1.582, 17.214], [2.551, 1.928, 21.267], [7.803, 8.926, 21.266], [7.8, 5.428, 21.265], [5.59, 5.354, 15.719], [5.896, 0.192, 15.053], [4.158, 3.776, 15.951], [1.689, 3.568, 15.39], [7.479, 3.678, 23.083], [5.079, 1.919, 21.074], [2.713, 3.637, 17.487], [-0.172, 1.918, 21.071], [2.64, 0.144, 17.663], [6.824, 1.944, 17.25], [6.331, 1.925, 22.658], [5.455, 8.94, 18.989], [2.807, 7.123, 17.9], [0.013, 5.383, 18.998], [0.118, 2.03, 18.984], [8.206, 3.587, 16.757], [3.666, 3.678, 21.56], [5.418, 1.983, 18.979], [2.228, 7.176, 23.081], [5.079, 8.925, 21.073], [3.964, 7.28, 19.484], [8.917, 0.178, 21.554], [6.331, 5.427, 22.658], [2.551, 8.927, 21.266], [-0.212, 3.679, 23.025], [3.666, 7.179, 21.557], [5.038, 0.178, 23.029], [-0.213, 0.177, 23.027], [-0.27, 7.137, 15.593], [7.971, 0.262, 17.823], [6.694, 3.632, 15.252], [8.917, 7.178, 21.554], [9.547, 5.154, 17.238], [1.797, 10.549, 15.814], [3.098, 4.082, 14.047], [4.195, 2.373, 13.811], [5.34, 2.039, 15.462], [1.22, 8.621, 13.732], [3.945, 3.662, 19.129], [0.338, 1.784, 15.327], [1.637, 5.676, 13.784], [10.014, 10.331, 14.275], [5.765, 1.433, 12.4], [6.451, 7.167, 15.468], [6.531, 0.25, 19.263], [6.763, 9.206, 17.297], [9.467, 3.729, 15.186], [6.92, 5.116, 17.34], [0.421, 9.022, 15.665], [5.385, 8.873, 15.583], [0.32, 5.238, 15.43], [2.887, 7.267, 13.101], [8.068, 7.208, 17.266], [9.284, 3.644, 19.418]]}, "run_times": ["melt and quench of 2 cells with the learned potential PET-MAD, 64 runs (166 atoms): 1,982 to 6,646 s each on 4 vCPUs (AMD EPYC, Intel Xeon).", "r²SCAN relaxation, 126 runs (166 atoms): 110 to 870 s each on 16 vCPUs (AMD EPYC, Intel Xeon).", "HSE06 single point, 4 runs (166 atoms): 451 to 991 s each on 16 vCPUs (AMD EPYC, Intel Xeon)."]}